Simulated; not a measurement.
{"formula": "Sr4Rh3Zn", "space_group": "Pmm2", "property": "altermagnetism and spin splitting", "method": {"name": "r²SCAN", "program": "dft", "known_error": "Its classing of a given order agreed with a second analysis for all 137 antiferromagnets in our tests, so it is as sure as the calculated order and structure."}, "caution": "The crystal's structure or ground state is in some doubt; see the notes after the results.", "values": {"is_altermagnet": false, "largest_spin_moment_within_a_sphere_μB": 0.3}, "structure": {"cell": {"a": 4.489, "b": 4.609, "c": 10.796}, "sites": [["Sr", "1a", 0, 0, 0], ["Sr", "1b", 0, 0.5, 0.4969], ["Sr", "1c", 0.5, 0, 0.2952], ["Sr", "1d", 0.5, 0.5, 0.7734], ["Rh", "1a", 0, 0, 0.6824], ["Rh", "1b", 0, 0.5, 0.1883], ["Rh", "1c", 0.5, 0, 0.5959], ["Zn", "1d", 0.5, 0.5, 0.0928]], "relaxed_in": "r²SCAN", "starting_structure": "a calculated one from the Alexandria database"}, "ground_state": {"method": "r²SCAN", "program": "dft", "energy_above_hull_meV_per_atom": 34, "magnetic_order": "antiferromagnetic", "kind_of_order_is_decided_in_this_method": false}, "notes_on_the_results": {"notes": ["In the calculated order, spins are parallel out to 10.09 Å, and opposed in all of the Rh1–Rh3 pairs at 10.12 Å and in none of the Rh1–Rh1 pairs at 10.25 Å. An element's sites are numbered as they come in the structure. The real crystal's pattern can be another.", "It isn't an altermagnet, since a translation takes one spin's atoms to the other's, which makes the two spins' bands the same at every k-point. None of the orders that were searched is one.", "The remaining notes are on the crystal's structure and ground state.", "The magnetic order is undecided, since the lowest states are too close to rank with confidence. DFT often gives a metal weak moments that the real one lacks, so this one's may not be real.", "The ground state leaves out spin–orbit coupling, which is strong on Rh, and can change or remove the moments, and with them the order and any gap."]}}